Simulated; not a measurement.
{"material": "amorphous SiO₂/largely crystalline HfO₂ with an oxide layer of 75% Tb and 25% Pr", "family": "dipole layers between amorphous silica and largely crystalline hafnia", "design": {"dopant": "Pr", "codopant": "Tb", "share": 75}, "added_cations_1e14_per_cm2": {"Pr": 1.81, "Tb": 5.44}, "method": "Learned potentials made this structure. NEP89 quenched the two films, and PET-MAD relaxed them, and then, with every mass set to 25 u, melted the middle of the stack at 5000 K, held it at 3200 K for 4.5 ps, cooled it to 1400 K in 9 ps and then to 100 K, and relaxed it. r²SCAN in our DFT code at 500 eV (PAW, Γ point, dipole correction) then relaxed it for up to 12 steps, towards 0.12 eV/Å. Atoms tagged 0 stayed where the potentials put them, and those tagged 2 moved as one body. The undoped stacks' and crystalline oxides' values were calculated beforehand in our DFT code, with the same PAW files. A threshold shift is the vacuum step of a blank, which is the same stack with a layer of HfO₂, less this stack's. The learned potential is poor for open 4f shells, so it melted La in place of Pr, and only the DFT relaxation tells the two apart. There Pr is trivalent, with its 4f electrons held in the core, so their levels are left out of the gap. The learned potential is poor for open 4f shells, so it melted Y in place of Tb, and only the DFT relaxation tells the two apart. There Tb is trivalent, with its 4f electrons held in the core, so their levels are left out of the gap.", "check_against_measurements": "This method missed its check: for six elements, differences between mean shifts were 0.32 V off, where 0.25 was allowed and predicting no change gives 0.44. That supports a large change's direction, and not its size. The other quantities are unchecked. No measured shift was compared for Pr. No measured shift was compared for Tb.", "limits": "There is no silicon channel, gate metal or fixed charge, and the layer was put at the interface by hand. The potentials have no explicit long-range electrostatics. PET-MAD's energies favour large dipoles more than r²SCAN's do, so it probably exaggerates differences between layers. The slab's free faces can set its gap. The melt's height is fixed by an assumed volume for each oxide, which the added thickness mostly repeats.", "note": "This is one small glass. Its step scatters from glass to glass by 0.6 to 1.2 V, depending on the layer, so only the mean of many is a prediction. A state's shares are as our DFT code divides it among the atoms, and another division would give other shares.", "caution": "Some of these results are doubtful; see the notes after them.", "zero_of_the_shifts": "The blank only adds HfO₂ to HfO₂, which should shift nothing, yet its vacuum step lies 0.26 ± 0.05 V from that of the stack with no layer, for an unknown cause. So the zero of these shifts is unsure by about that much, and those from the blank were mostly more negative than the measured ones.", "threshold_shift_of_all_cells_V": {"mean": -0.464, "standard_error": 0.074, "cells": 128, "mean_from_the_stack_with_no_layer": -0.199}, "r2SCAN": {"vacuum_step_hafnia_less_silica_eV": -1.911, "slab_gap_eV": 3.702, "highest_filled_state_shares": {"O": 0.96, "Si": 0.03, "Hf": 0.0, "Tb": 0.01, "Pr": 0.0}, "lowest_empty_state_shares": {"O": 0.39, "Si": 0.0, "Hf": 0.6, "Tb": 0.0, "Pr": 0.0}, "threshold_shift_V": 0.616, "largest_force_left_eV_per_angstrom": 0.22, "dopants": {"Pr": {"effective_coordination_number": 5.72, "oxygen_bond_angstrom": 2.425, "share_of_its_oxygens_on_Si": 0.5, "share_of_its_oxygens_on_Hf": 0.5}, "Tb": {"effective_coordination_number": 5.48, "oxygen_bond_angstrom": 2.278, "share_of_its_oxygens_on_Si": 0.5, "share_of_its_oxygens_on_Hf": 0.54}}, "Si_O_Si_bridges": 39, "oxygens_on_one_Si": 18, "O_O_bonds": 0}, "structure_from_the_learned_potentials": {"cell_angstrom": [10.5, 10.5, 29.0], "elements": "O O Si O O O O Si O O O Si O O O Si O Si Si O O O O O O O Si O Si Si O O O Si O O Si O Si O Si O O O O Si O O Si O Si O O O O Si O O Si O O Si Si O O Si Si O Si Si O O O O Hf O O O O O O O O O Hf Hf O Hf Hf O O Hf O Hf O O O Hf O Hf Hf O O O O O O Hf Hf O O O Hf Hf O O Hf O Hf O O Hf O O O Hf O O O O Hf Hf O Hf O O O Hf O O O O Hf Hf Tb O O O O O Tb O Tb O Tb O O O Pr Tb O Tb Pr O", "tags": "10001001100001100100101100100110101011111001100111110011100001001111001122121112221222121112211211212121222122111212121122221221111222112111212111111111111111111111", "positions_angstrom": [[3.916, 8.196, 17.847], [10.329, 9.98, 5.296], [3.38, 1.358, 5.999], [6.757, 5.049, 8.192], [0.908, 9.374, 9.7], [6.169, 8.656, 5.495], [4.841, 9.188, 7.678], [2.306, 6.178, 11.929], [1.492, 9.301, 16.458], [3.032, 5.545, 5.07], [8.821, 7.913, 5.371], [7.364, 7.682, 6.039], [7.902, 3.769, 6.224], [7.838, 7.246, 10.253], [3.733, 9.34, 14.536], [0.332, 0.782, 6.114], [10.494, 8.426, 7.404], [4.081, 2.118, 9.053], [10.331, 9.633, 8.493], [9.469, 2.91, 8.22], [9.133, 4.47, 10.351], [4.723, 3.605, 8.82], [5.61, 5.801, 10.383], [6.297, 9.162, 9.709], [10.488, 4.592, 6.515], [1.016, 7.548, 5.105], [10.176, 3.665, 9.476], [3.54, 8.05, 5.733], [9.413, 3.357, 6.659], [6.776, 6.556, 11.32], [2.071, 9.357, 12.144], [0.295, 0.471, 7.717], [0.521, 2.679, 10.444], [10.304, 8.426, 5.774], [6.219, 7.548, 12.418], [1.853, 0.997, 5.678], [2.142, 8.805, 10.618], [9.844, 4.313, 20.307], [3.344, 6.743, 17.246], [7.522, 5.315, 12.116], [1.914, 3.066, 11.213], [9.912, 2.078, 5.792], [6.963, 6.157, 5.735], [6.756, 3.455, 10.405], [0.817, 4.705, 8.972], [3.625, 4.202, 5.836], [1.872, 6.428, 7.236], [3.568, 9.314, 9.98], [7.623, 8.419, 9.155], [5.059, 0.88, 9.443], [5.928, 4.49, 9.47], [3.064, 2.25, 10.358], [3.558, 1.579, 7.606], [3.666, 2.724, 5.147], [10.365, 6.7, 15.399], [4.901, 9.767, 9.193], [1.013, 6.307, 12.923], [4.324, 0.111, 5.532], [2.386, 6.914, 5.752], [5.187, 4.408, 6.204], [7.48, 7.823, 7.638], [5.602, 2.251, 15.278], [4.714, 9.126, 6.076], [2.556, 3.998, 7.06], [2.137, 7.168, 10.64], [7.98, 3.938, 11.38], [0.26, 10.223, 15.867], [5.028, 2.042, 13.817], [6.7, 4.818, 6.581], [1.29, 4.928, 7.472], [0.648, 10.353, 14.27], [8.831, 9.532, 9.1], [6.39, 5.709, 23.865], [1.139, 8.463, 22.105], [2.932, 3.083, 17.158], [1.131, 5.736, 21.913], [2.038, 6.485, 18.221], [1.63, 0.476, 18.699], [6.633, 5.875, 15.365], [4.643, 8.465, 22.093], [4.642, 0.49, 21.908], [6.39, 0.459, 23.861], [8.384, 0.953, 14.906], [2.887, 5.711, 23.859], [9.892, 9.583, 22.402], [8.138, 1.746, 23.498], [2.875, 4.947, 20.329], [8.138, 6.995, 23.495], [1.112, 1.786, 19.946], [2.876, 1.519, 15.981], [6.804, 1.788, 20.0], [4.639, 1.748, 23.492], [4.638, 3.214, 22.102], [4.711, 8.807, 19.642], [1.352, 3.46, 18.69], [9.889, 8.148, 23.93], [7.033, 3.056, 15.562], [8.13, 0.132, 19.598], [6.387, 8.15, 23.917], [4.755, 5.236, 19.732], [4.639, 7.0, 23.486], [4.52, 3.311, 18.781], [6.387, 2.9, 23.926], [6.497, 4.419, 20.28], [1.135, 3.211, 22.102], [9.886, 5.706, 23.865], [8.145, 8.46, 22.105], [7.97, 7.26, 19.458], [9.884, 4.33, 22.395], [9.886, 2.898, 23.923], [7.565, 6.135, 17.912], [9.89, 3.3, 14.865], [8.172, 3.277, 19.724], [2.886, 4.331, 22.395], [0.026, 1.17, 16.548], [2.893, 8.15, 23.916], [0.996, 5.3, 19.607], [9.893, 0.458, 23.874], [7.485, 10.204, 16.171], [9.996, 6.81, 19.369], [2.887, 2.899, 23.922], [2.892, 9.583, 22.391], [8.145, 0.484, 21.917], [4.64, 5.735, 21.91], [8.108, 3.677, 17.766], [1.138, 1.747, 23.494], [2.894, 0.459, 23.859], [9.49, 1.744, 19.815], [4.613, 0.163, 18.711], [5.772, 7.046, 19.762], [4.742, 1.684, 19.974], [6.389, 4.332, 22.396], [8.136, 3.207, 22.102], [1.136, 6.997, 23.494], [6.708, 8.543, 15.497], [7.915, 8.819, 18.278], [8.137, 5.734, 21.913], [8.909, 2.368, 16.335], [2.933, 2.063, 20.607], [2.91, 9.047, 20.343], [1.135, 0.488, 21.913], [9.711, 9.555, 20.254], [6.396, 9.583, 22.391], [6.37, 4.662, 16.788], [0.751, 4.971, 14.657], [3.192, 6.928, 15.675], [5.686, 0.774, 16.023], [4.552, 5.666, 17.676], [8.529, 2.744, 12.264], [9.406, 9.295, 16.088], [9.96, 1.707, 13.366], [8.028, 0.912, 17.698], [8.419, 7.201, 16.082], [2.373, 4.61, 11.409], [5.15, 7.41, 14.225], [3.45, 6.708, 12.947], [4.78, 3.399, 16.174], [6.484, 9.571, 20.333], [1.0, 8.786, 18.916], [3.661, 10.154, 16.618], [1.61, 2.417, 12.689], [1.778, 8.131, 14.2], [3.244, 0.736, 13.279], [2.122, 4.42, 16.15]]}, "structure_after_r2SCAN": {"cell_angstrom": [10.5, 10.5, 29.0], "elements": "O O Si O O O O Si O O O Si O O O Si O Si Si O O O O O O O Si O Si Si O O O Si O O Si O Si O Si O O O O Si O O Si O Si O O O O Si O O Si O O Si Si O O Si Si O Si Si O O O O Hf O O O O O O O O O Hf Hf O Hf Hf O O Hf O Hf O O O Hf O Hf Hf O O O O O O Hf Hf O O O Hf Hf O O Hf O Hf O O Hf O O O Hf O O O O Hf Hf O Hf O O O Hf O O O O Hf Hf Tb O O O O O Tb O Tb O Tb O O O Pr Tb O Tb Pr O", "tags": "10001001100001100100101100100110101011111001100111110011100001001111001122121112221222121112211211212121222122111212121122221221111222112111212111111111111111111111", "positions_angstrom": [[3.943, 7.783, 17.562], [10.329, 9.98, 5.296], [3.38, 1.358, 5.999], [6.757, 5.049, 8.192], [0.931, 9.363, 9.669], [6.169, 8.656, 5.495], [4.841, 9.188, 7.678], [2.322, 6.063, 11.714], [1.351, 8.885, 16.225], [3.032, 5.545, 5.07], [8.821, 7.913, 5.371], [7.364, 7.682, 6.039], [7.902, 3.769, 6.224], [7.875, 7.223, 10.229], [3.704, 9.039, 14.437], [0.332, 0.782, 6.114], [10.494, 8.426, 7.404], [4.132, 2.095, 9.022], [10.331, 9.633, 8.493], [9.469, 2.91, 8.22], [9.149, 4.478, 10.351], [4.723, 3.605, 8.82], [5.609, 5.813, 10.362], [6.318, 9.141, 9.716], [10.488, 4.592, 6.515], [1.016, 7.548, 5.105], [10.176, 3.657, 9.473], [3.54, 8.05, 5.733], [9.413, 3.357, 6.659], [6.789, 6.557, 11.283], [2.078, 9.207, 12.056], [0.295, 0.471, 7.717], [0.498, 2.626, 10.435], [10.304, 8.426, 5.774], [6.245, 7.575, 12.363], [1.853, 0.997, 5.678], [2.181, 8.731, 10.517], [9.983, 3.826, 19.995], [3.377, 6.325, 16.975], [7.509, 5.311, 12.09], [1.96, 2.952, 11.128], [9.912, 2.078, 5.792], [6.963, 6.157, 5.735], [6.76, 3.458, 10.372], [0.824, 4.684, 8.972], [3.625, 4.202, 5.836], [1.872, 6.428, 7.236], [3.604, 9.325, 9.961], [7.641, 8.405, 9.149], [5.146, 0.878, 9.381], [5.924, 4.495, 9.459], [3.062, 2.121, 10.267], [3.558, 1.579, 7.606], [3.666, 2.724, 5.147], [10.312, 6.289, 15.313], [4.942, 9.768, 9.179], [1.024, 6.152, 12.706], [4.324, 0.111, 5.532], [2.386, 6.914, 5.752], [5.187, 4.408, 6.204], [7.48, 7.823, 7.638], [5.606, 2.04, 14.849], [4.714, 9.126, 6.076], [2.556, 3.998, 7.06], [2.171, 7.094, 10.449], [7.973, 3.938, 11.351], [0.167, 9.87, 15.615], [5.029, 1.896, 13.387], [6.7, 4.818, 6.581], [1.29, 4.928, 7.472], [0.681, 10.14, 14.084], [8.844, 9.531, 9.123], [6.567, 5.266, 23.536], [1.317, 8.02, 21.776], [3.024, 2.777, 16.856], [1.309, 5.293, 21.584], [2.103, 6.069, 17.99], [1.942, -0.001, 18.283], [6.655, 5.595, 15.219], [4.821, 8.022, 21.764], [4.82, 0.047, 21.579], [6.567, 0.016, 23.532], [8.455, 0.71, 14.458], [3.065, 5.268, 23.53], [10.07, 9.14, 22.073], [8.315, 1.303, 23.169], [3.054, 4.467, 20.009], [8.316, 6.552, 23.166], [1.283, 1.218, 19.563], [2.86, 1.244, 15.653], [6.976, 1.307, 19.695], [4.817, 1.305, 23.163], [4.816, 2.771, 21.774], [4.863, 8.372, 19.311], [1.506, 2.96, 18.42], [10.067, 7.705, 23.601], [7.069, 2.742, 15.222], [8.305, -0.384, 19.217], [6.565, 7.708, 23.588], [4.918, 4.803, 19.419], [4.817, 6.557, 23.158], [4.726, 2.883, 18.429], [6.565, 2.457, 23.597], [6.664, 3.98, 19.974], [1.313, 2.768, 21.773], [10.064, 5.263, 23.536], [8.323, 8.017, 21.776], [8.163, 6.598, 19.344], [10.062, 3.887, 22.066], [10.064, 2.455, 23.594], [7.683, 5.582, 17.762], [10.053, 2.912, 14.633], [8.321, 2.784, 19.4], [3.063, 3.888, 22.066], [-0.048, 0.737, 16.44], [3.07, 7.707, 23.587], [1.156, 4.808, 19.338], [10.07, 0.015, 23.545], [7.369, 9.984, 15.619], [10.197, 6.321, 19.251], [3.064, 2.456, 23.593], [3.07, 9.14, 22.062], [8.322, 0.041, 21.588], [4.818, 5.292, 21.581], [8.174, 3.17, 17.459], [1.315, 1.304, 23.165], [3.071, 0.016, 23.53], [9.634, 1.274, 19.331], [4.804, -0.269, 18.394], [5.884, 6.612, 19.462], [4.918, 1.256, 19.635], [6.567, 3.889, 22.068], [8.313, 2.764, 21.773], [1.314, 6.554, 23.165], [6.592, 8.238, 15.47], [8.357, 8.164, 18.207], [8.314, 5.292, 21.584], [8.977, 1.999, 15.984], [3.088, 1.587, 20.256], [3.063, 8.606, 20.022], [1.312, 0.045, 21.584], [10.023, 9.266, 19.964], [6.573, 9.14, 22.062], [6.448, 4.26, 16.52], [0.8, 4.702, 14.416], [3.137, 6.537, 15.42], [5.598, 0.546, 15.556], [4.585, 5.257, 17.396], [8.518, 2.736, 12.21], [9.278, 8.989, 15.627], [9.998, 1.459, 12.964], [7.916, 0.315, 17.305], [8.404, 6.934, 16.035], [2.424, 4.493, 11.233], [5.119, 7.14, 14.124], [3.475, 6.569, 12.716], [4.796, 3.148, 15.788], [6.647, 9.13, 20.004], [1.118, 8.265, 18.621], [3.555, 9.864, 16.495], [1.685, 2.306, 12.6], [1.774, 7.908, 14.006], [3.182, 0.53, 13.262], [2.139, 4.134, 15.971]]}, "notes_on_the_results": {"known_limit": "Where our DFT code holds a lanthanide's 4f shell in the core, it uses pslibrary's PAW files with an added f projector. That projector was set by agreement with VASP, so a repeat in VASP isn't wholly independent. "}, "run_times": ["melt and quench of 2 cells with the learned potential PET-MAD, 64 runs (164 atoms): 2,642 to 5,636 s each on 4 vCPUs (AMD EPYC, Intel Xeon).", "r²SCAN relaxation in our DFT code, 128 runs (164 atoms): 145 to 1,518 s each on 16 vCPUs (AMD EPYC, Intel Xeon).", "HSE06 single point in our DFT code, 4 runs (164 atoms): 459 to 726 s each on 16 vCPUs (AMD EPYC)."]}